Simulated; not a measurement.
{"formula": "SnVF4", "space_group": "Cmmm", "property": "magnetocrystalline anisotropy and orbital moments", "method": {"name": "r²SCAN with spin–orbit coupling, in the projected form, by second variation", "program": "dft", "known_error": "On insulators with first-row d³ or high-spin d⁵ ions in our tests, it missed the measured anisotropy by up to 0.35 meV per magnetic atom. On eight of those in the DFT code, second variation missed by up to 0.13 meV, which was half of that crystal's measured value, and gave the wrong sign for one with a tiny anisotropy. r²SCAN has no unique form for spins that can tilt. On 60 random magnets with small cells, in the DFT code but with older PAW data and coarser k-meshes, the spin–orbit part in its multicollinear form, which we trust less, differed from the projected form's by a median of 21%, and had the other sign for 6. In the projected form, second variation came within 10% of self-consistent runs for 56 of the 58 of those that had both."}, "notes": ["These values belong to the calculated collinear order, which may well not be the real one, and another order would have others.", "The anisotropy is for 0 K, and includes the dipolar energy. We haven't tested the orbital moments against measurements.", "The remaining notes are on the crystal's structure and ground state.", "In our tests on five chlorides and bromides, the gap in r²SCAN with a U was up to 1.5 eV too narrow. We have tested no fluoride, whose gap may be several eV too narrow.", "r²SCAN+U can choose the wrong magnetic order, or give one to a crystal that really has none."], "caution": "Some of these results are doubtful; see the notes after them.", "values": {"anisotropy_constant_MJ_per_m3": 0.049, "anisotropy_energy_meV_per_magnetic_atom": 0.029, "easy_axis": "a", "hard_axis": "c", "direction_is_clear_of_the_known_error": false, "spin_magnetisation_T": 0.37, "orbital_moments_μB": {"spins along a": {"V": -0.032}, "spins along b": {"V": -0.026}}}, "structure": {"cell": {"a": 7.308, "b": 7.466, "c": 3.43}, "sites": [["Sn", "2a", 0, 0, 0], ["V", "2c", 0.5, 0, 0.5], ["F", "4g", 0.326, 0, 0], ["F", "4j", 0, 0.2231, 0.5]], "relaxed_in": "r²SCAN+U (U = 1 eV on V)", "starting_structure": "a calculated one from the Alexandria database"}, "ground_state": {"method": "r²SCAN+U", "program": "dft", "energy_above_hull_meV_per_atom": 158, "magnetic_order": "ferromagnetic", "kind_of_order_is_decided_in_this_method": false}, "notes_on_the_results": {"notes": ["Spin–orbit coupling is added to the collinear state by second variation. In r²SCAN the spin moments within atomic spheres are V 2.25 μB. This calculation leaves out the U, so its moments and gap differ from the ground state's. Without spin–orbit coupling, and on a rough k-mesh, the gap is about 0.8 eV.", "The easiest direction comes out as a. Spins along b cost 0.0288 meV per magnetic atom more, and along c, the hardest, 0.0392. The barrier between the first two is K = 0.049 MJ/m³. K is less than semilocal functionals usually miss by in an insulator, so which direction is easier isn't settled.", "In meV per magnetic atom, the energy along b less that along a is made of +0.0309 from spin–orbit coupling in second variation and −0.0021 from the dipolar fields between the atoms (without a sample's shape). Half the change in each element's spin–orbit energy is Sn −0.0001, V +0.0329, F −0.0018. That splits what two elements cause together equally between them, and would add up to the first part if second order were exact.", "Orbital moments are means over a site's atoms, projected on orthogonalised (Löwdin) atomic orbitals, in second variation, and positive where parallel to the atom's spin.", "The anisotropy field 2|K|/M would be 0.332 T and the hardness 0.67, but no field, magnetic hardness or energy product is given as a value, since K's sign isn't settled.", "The dipolar part is summed over the spin density of the run without spin–orbit coupling. It leaves out each atom's field on itself, taking an atom to be all the points that lie nearest to it. With touching spheres as the atoms, it would be +0.0068 meV per magnetic atom, in place of −0.0021.", "In its projected form, r²SCAN sees the spin density only along the direction that is being tested, so a tilt of the spins away from that direction has no exchange field.", "The finest k-mesh has 1,600 points, with a smearing of 0.05 eV. The directions are compared by their free energies at that smearing. The PAW data and the cutoff, of 627 eV, are the defaults of the DFT code.", "The remaining notes are on the crystal's structure and ground state.", "The magnetic order is undecided, since the lowest states are too close to rank with confidence.", "The gap depends on the order: in r²SCAN+U and on the same k-points, another state, with opposed spins and no net moment, has a gap that is 0.08 eV wider."]}, "run_times": {"this_property": ["r²SCAN single point, 2 runs (6 atoms, spin-polarised): 7 s (147 k-points) and 7 s (200 k-points) on 4 vCPUs (Intel Xeon).", "NumPy and SciPy, dipolar sum over the spin density: 2 s on 4 vCPUs (Intel Xeon).", "r²SCAN single point with force-theorem magnetic anisotropy, continued from the converged state (6 atoms, 200 k-points, 1,600-point k-mesh for the non-self-consistent bands, spin-polarised): 65 s on 4 vCPUs (Intel Xeon).", "Together these used 5.4 vCPU-minutes."]}}